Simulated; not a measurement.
{"formula": "Te2Se", "space_group": "P6_3mc", "property": "self-trapping of a carrier as a small polaron", "of": {"carrier": "hole"}, "method": {"name": "r²SCAN+rVV10 supercell at one k-point, searched from several distortions in PBEsol, with the carrier's self-interaction avoided by taking its energy from an orbital of the distorted, neutral cell and its forces from a run with a twentieth of it", "program": "VASP 6.6.1, with our DFT code for the permittivities", "known_error": "In 34 cases in oxides and halides, of which only three were free holes, it agreed with measurement on whether a carrier traps itself."}, "notes": ["A starting distortion around a single atom was calculated for Se and Te.", "The values leave out spin–orbit coupling.", "The remaining notes are on the crystal's structure and ground state.", "Without spin–orbit coupling, a narrow gap in r²SCAN+rVV10 of a compound of Sb, Te, Hg or Tl can be too wide as well as too narrow.", "With spin–orbit coupling a gap in r²SCAN+rVV10 is usually too narrow, so it needn't be nearer the real one than the gap without."], "values": {"trapping_energy_eV": 0.0}, "structure": {"cell": {"a": 4.07, "c": 12.738}, "sites": [["Te", "2a", 0, 0, 0], ["Te", "2b", "1/3", "2/3", 0.1472], ["Se", "2b", "1/3", "2/3", 0.7738]], "relaxed_in": "r²SCAN+rVV10", "starting_structure": "a calculated one from the Open Quantum Materials Database"}, "ground_state": {"method": "r²SCAN+rVV10", "program": "our DFT code", "energy_above_hull_meV_per_atom": 56, "magnetic_order": "none"}, "notes_on_the_results": {"notes": ["The supercell has 48 atoms, and its images lie 10.8 Å apart. In that cell, at one mean-value k-point, away from Γ, VASP relaxed six starting distortions with PBEsol, in which none bound the hole, and then the likeliest of them with r²SCAN+rVV10. In r²SCAN+rVV10, at that k-point, the undistorted cell's highest filled orbital is 56% on Se and 44% on Te, counting only what lies within spheres about the atoms.", "No self-trapped hole was found. From the likeliest starting structure it spread too far to count as localised in both functionals, even when the forces that it exerts on the atoms were artificially increased. So the trapping energy is given as 0. A large polaron, wider than the cell, isn't ruled out.", "The remaining notes are on the crystal's structure and ground state.", "The crystal's relaxation began in space group Cmc2_1 with 6 atoms in the primitive cell, and ended within 0.03 Å of the higher symmetry of space group P6_3mc.", "The crystal lies 56 meV per atom above another structure of this formula, one from our own calculations in space group C2, whose strongest bonds, judged by their lengths, form chains."]}, "run_times": {"this_property": ["Our DFT code, r²SCAN single point, 2 runs (6 atoms): 11 s (48 k-points) and 18 s (243 k-points) on 4 vCPUs (AMD EPYC).", "Our DFT code, r²SCAN single point with band energies, 4 runs (6 atoms, 128 k-points): from 14 s (bands at 10 k-points) to 35 s (bands at 147 k-points) on 4 vCPUs (AMD EPYC), summing to 93 s.", "Our DFT code, r²SCAN DFPT Γ-point phonons, permittivity and Born charges with their ground state (6 atoms, 243 k-points, 784-point k-mesh for the density and further k-points of its own for the field's response): 1.7 min on 16 vCPUs (AMD EPYC).", "pydefect, finite-size charge corrections: 4 s on 4 vCPUs (AMD EPYC)."]}}